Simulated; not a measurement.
{"formula": "Ag2NiBr6", "space_group": "P2_1/c", "property": "Bader charges", "method": {"name": "r²SCAN+U+rVV10 (U = 2.4 eV on Ni), with Bader's analysis of the density", "program": "our DFT code", "known_error": "In our tests on over 100 crystals, our DFT code's and VASP's mean charges of an element differed by 0.01 e in the median, and by about 0.3 e at most, in perchlorates, where our DFT code's match a calculation with all the electrons."}, "notes": ["A Bader charge is not an oxidation state: in a salt it's usually smaller, and in an alloy it also counts how the atoms share the space.", "Our own script averages the atoms' charges, and gives any maximum of the density on a bond between two like atoms of a non-metal or metalloid to those atoms.", "Electrons between the atoms, as in an electride, count as an atom's unless the density has a maximum there.", "The remaining notes are on the crystal's structure and ground state.", "r²SCAN+U+rVV10 can choose the wrong magnetic order, or give one to a crystal that really has none."], "caution": "The crystal's structure or ground state is in some doubt; see the notes after the results.", "structure": {"cell": {"a": 6.555, "b": 6.197, "c": 12.795, "beta": 115.51}, "sites": [["Ag", "4e", 0.3288, -0.0099, 0.8289], ["Ni", "2a", 0, 0, 0], ["Br", "4e", 0.023, 0.743, 0.35], ["Br", "4e", 0.2912, 0.2409, 0.9868], ["Br", "4e", 0.3401, 0.7277, 0.6671]], "relaxed_in": "r²SCAN+U+rVV10 (U = 2.4 eV on Ni)", "starting_structure": "a calculated one from the Alexandria database"}, "values": {"mean_charges_e": {"Ag": 0.66, "Ni": 1.01, "Br": -0.39}, "mean_basin_volumes_Å3": {"Ag": 17.7, "Ni": 11.3, "Br": 31.3}}, "ground_state": {"method": "r²SCAN+U+rVV10", "program": "our DFT code", "energy_above_hull_meV_per_atom": 46, "magnetic_order": "antiferromagnetic"}, "notes_on_the_results": {"notes": ["The remaining notes are on the crystal's structure and ground state.", "The crystal comes out as a metal with its U, which suits insulators: a U favours moments, and an order of charges or orbitals that would open a gap can be missed."]}, "run_times": {"this_property": ["Our DFT code, r²SCAN+U+rVV10 single point with Bader charges (18 atoms, 224 k-points, spin-polarised): 4.3 min on 16 vCPUs (Intel Xeon)."]}}